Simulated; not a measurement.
{"step": "Rh(CH2CHCHCH2)(Cp)* + O* → Rh(cyclo[CCHCHCHCH])(CH2CHCHCH2)* + OH*", "abbreviations": {"Cp": "cyclopentadienyl, C5H5"}, "face": "Rh(111)", "about": "Part of a network of reactions for the thermal atomic layer deposition of Rh on itself. The slab was cut from the crystal at rev-vdW-DF2's lattice (a = 3.811 Å), and is 6.6 Å thick, with its lowest 50% of atoms held. In rev-vdW-DF2's tests of this slab with Cl, CO and an adatom, a finer k-mesh than the energies' moved an energy of adsorption by up to 0.01 eV (0.6%), a wider cell (where the site was the same) by 0.04 eV (2.1%), and more held layers by 0.06 eV (3.0%), where the percentages are of those energies' mean size. The clean slab has no moment in rev-vdW-DF2, but r²SCAN+rVV10 has a magnetic state that is 3 meV an atom lower, which isn't used.", "method": "Plane-wave PAW DFT in our DFT code. rev-vdW-DF2 made the structures and vibrations, from starts that learned potentials proposed, and r²SCAN+rVV10, optB88-vdW and RPBE are single points on those structures. optB88-vdW is close kin to rev-vdW-DF2, so their agreement shows little, and RPBE has no dispersion, so it binds large fragments too weakly. A star marks what is adsorbed. Each fragment is alone in its cell on a clean face, where a film that grows is crowded and rough. Energies are electronic, with no zero-point energy unless they say so. The slab is Rh100, with its lowest 50 atoms held, in a cell of 1.57 nm² by 25 Å, with a dipole correction. Its k-mesh is 2×2 shifted for structures and 3×3 for energies, which are extrapolated from a Gaussian smearing of 0.2 eV. Each energy had a search for lower electronic states. rev-vdW-DF2's also tested for a magnet, and the other methods have spin only where it found one. Wavenumbers are with the slab held still, so by the reduced mass the stretch of a bond to one of its atoms is too low, by up to about half where that atom is much the lighter. Reactants and products are each at their lowest found, and apart, from runs that aren't among those timed here. For a metal complex that any cycle doses, a whole silane, H2, O2, O3 and N2O, that is only among the forms in which it lands from the gas. Atoms count as bonded within 1.22 times the sum of their covalent radii plus 0.1 Å, and hollows of different stacking aren't told apart.", "search": "The learned potential PET-MAD began 18 scans and 40 guesses with the bonds half made, and refined the lowest, which it also tried at 24 other places. Another learned potential climbed from 32 copies of the lowest tops. DFT tried 3 of the lowest paths, and a lower one may exist. Moves between sites and conformers are taken to be faster than the step. One calculator jumped between all these structures, which is the likely cause of any warning on its trajectory's energy.", "known_errors": ["Against 15 barriers of small molecules on Ru, Rh, Ir and NiAl, derived from measurements (three are those of functionals that match molecular beams, one of them RPBE), the mean absolute error was 0.41 eV (46% of the mean size) in rev-vdW-DF2, 0.50 (55%) in r²SCAN+rVV10, 0.35 (39%) in optB88-vdW and 0.16 (18%) in RPBE. On average rev-vdW-DF2 put the 7 from the gas 0.56 eV (77%) too low, the 5 splittings on the surface 0.29 eV (31%) too low and the 3 recombinations 0.28 eV (22%) too high. In rev-vdW-DF2, 29 differences between them of over 0.2 eV (0.87 on average) were 58% off, and 86% had the right sign. So rev-vdW-DF2 missed our pass mark (0.2 eV and 25%, with differences under 50% off and 85% right in sign). RPBE met it. Trends between faces are barely tested. No measured case had a halogen, a precursor or a large ligand, or was on Mo or a silicide.", "In all 26 whole reactions that were checked against tabulated enthalpies (of metal halides, carbonyls and RuO₄), all four methods put the way from the gaseous precursor to the film too far uphill, by a mean 1.6 to 1.9 eV a molecule (47% to 57% of the mean size). Their spread doesn't show this error, and how it's shared among the steps is unknown.", "A random 162 steps were searched again on PET-MAD alone, about three times as hard and from another seed. In rev-vdW-DF2 its top was over 0.1 eV lower (about 14% of a typical barrier) in 24, and that much higher in 11. Only 10 of the lower ones were converged saddles that lead to the products, and those were at most 0.5 eV lower.", "As a test of the program alone, VASP made r²SCAN+rVV10 single points on the same structures for 1099 steps of smaller fragments without spin. Its barriers differed from our DFT code's by a mean 0.004 eV (0.6% of their mean size), and by at most 0.03."], "outcome": "The top is a saddle that was converged on DFT's forces, with a negative curvature along its mode. DFT relaxations from its two sides gave the structures before and after it. Those could stop at 0.05 eV/Å, so either may be a shelf and no true minimum.", "top_above_the_reactants_eV": {"rev-vdW-DF2": 1.28, "r²SCAN+rVV10": 1.39, "optB88-vdW": 1.28, "RPBE": 1.4, "range": "0.12 eV, 9% of their mean size (0.11 eV without RPBE)"}, "reaction_energy_eV": {"rev-vdW-DF2": -0.57, "r²SCAN+rVV10": -0.74, "optB88-vdW": -0.51, "RPBE": -0.3, "range": "0.44 eV, 83% of their mean size (0.23 eV without RPBE)", "signs": "agree"}, "rates": {"about": "By transition-state theory, at kT/h over the highest in free energy of the top and the two sides, with no tunnelling, diffusion or count of equivalent paths. Where two fragments meet, a constant is per site, and is to be multiplied by both coverages. The adsorbate's atoms vibrate harmonically on a rigid slab, with imaginary modes and those under 50 cm⁻¹ raised to that, which understates the entropy of what is loosely bound.", "°C": [200, 300, 400], "forward": {"rev-vdW-DF2_zero_point_change_to_the_top_eV": -0.16, "rev-vdW-DF2_prefactor_over_the_top_at_300_°C_per_s": "4.1e+12", "log10_rate_constant_per_s": {"rev-vdW-DF2": [0.7, 2.8, 4.3], "r²SCAN+rVV10": [-0.5, 1.8, 3.5], "optB88-vdW": [0.6, 2.8, 4.3], "RPBE": [-0.7, 1.7, 3.4], "range": [1.4, 1.1, 0.9], "range_without_RPBE": [1.2, 1.0, 0.8]}}, "backward": {"rev-vdW-DF2_zero_point_change_to_the_top_eV": -0.13, "rev-vdW-DF2_prefactor_over_the_top_at_300_°C_per_s": "9.1e+12", "log10_rate_constant_per_s": {"rev-vdW-DF2": [-5.4, -2.2, 0.1], "r²SCAN+rVV10": [-8.4, -4.6, -2.0], "optB88-vdW": [-4.7, -1.6, 0.6], "RPBE": [-3.8, -0.9, 1.2], "range": [4.6, 3.7, 3.2], "range_without_RPBE": [3.7, 3.0, 2.6]}}}, "in_rev-vdW-DF2": {"apart": {"Rh(CH2CHCHCH2)(Cp)*": "Rh to 3 Rh; C to 1 Rh (×5)", "O*": "O to 3 Rh", "Rh(cyclo[CCHCHCHCH])(CH2CHCHCH2)*": "Rh to 4 Rh; C to 1 Rh (×7)", "OH*": "O to 3 Rh"}, "along_the_path": {"before": {"eV_against_the_top_on_the_structures_mesh": -0.86, "parting_C16–H17_Å": 1.1, "forming_H17–O22_Å": 2.27, "bonded": "Rh to 3 Rh; C to 1 Rh (×4); O to 3 Rh"}, "top": {"eV_against_the_top_on_the_structures_mesh": 0.0, "parting_C16–H17_Å": 1.38, "forming_H17–O22_Å": 1.34, "bonded": "Rh to 4 Rh; C to 1 Rh (×3); C to 3 Rh; O to 2 Rh"}, "after": {"eV_against_the_top_on_the_structures_mesh": -1.0, "parting_C16–H17_Å": 2.58, "forming_H17–O22_Å": 0.98, "bonded": "Rh to 4 Rh; C to 1 Rh (×3); C to 3 Rh; O to 2 Rh"}}, "at_the_top": {"bonds_to_the_slab_Å": {"Rh1–Rh(s)": [2.52, 2.59, 2.83, 3.1], "C2–Rh(s)": [2.13], "C14–Rh(s)": [2.17], "C16–Rh(s)": [2.15, 2.48, 2.53], "C18–Rh(s)": [2.23], "O22–Rh(s)": [2.01, 2.06]}, "own_bonds_Å": {"Rh1–C5": 2.23, "C2–C5": 1.46, "Rh1–C7": 2.12, "C5–C7": 1.44, "Rh1–C9": 2.22, "C7–C9": 1.41, "Rh1–C12": 2.29, "C12–C14": 1.47, "C14–C16": 1.47, "C16–H17": 1.38, "C16–C18": 1.46, "Rh1–C20": 2.11, "C12–C20": 1.44, "C18–C20": 1.47}, "bader_charge_e": -0.67, "bader_charges_e": {"Rh1": 0.32, "C2": -0.1, "C5": -0.06, "C7": -0.07, "C9": -0.1, "C12": -0.08, "C14": -0.1, "C16": -0.29, "C18": -0.08, "C20": -0.07, "O22": -0.84}, "work_function_eV": {"clean": 5.42, "with_it": 4.55}, "d_band_centre_of_the_bonded_atoms_when_clean_eV": -1.77, "largest_move_of_a_slab_atom_Å": 0.27, "wavenumbers_cm-1": "1606i 55 67 86 108 131 139 142 180 192 248 282 284 294 317 333 343 390 427 477 519 548 552 592 668 695 711 755 772 805 825 858 876 887 913 927 946 958 973 995 1001 1040 1079 1081 1161 1166 1201 1218 1244 1275 1293 1348 1351 1397 1416 1468 2916 2992 3030 3030 3035 3038 3052 3060 3093 3115", "structure_Å": "Rh1 0.00 0.00 2.10; C2 -2.64 -1.44 2.35; H3 -3.08 -2.45 2.39; H4 -3.39 -0.66 2.56; C5 -1.43 -1.33 3.16; H6 -0.94 -2.27 3.44; C7 -1.07 -0.16 3.92; H8 -0.42 -0.28 4.79; C9 -1.39 1.12 3.42; H10 -1.01 2.01 3.92; H11 -2.28 1.29 2.80; C12 1.95 -0.71 3.07; H13 1.68 -1.46 3.81; C14 3.15 -0.86 2.24; H15 3.87 -1.65 2.49; C16 3.58 0.48 1.82; H17 4.96 0.49 1.84; C18 2.56 1.41 2.29; H19 2.76 2.48 2.42; C20 1.65 0.70 3.20; H21 1.28 1.18 4.10; O22 6.21 0.07 1.56; Rh(s) -2.20 -1.19 0.27; Rh(s) 0.49 -1.26 -0.03; Rh(s) -0.93 1.20 -0.01; Rh(s) 1.75 1.18 0.22; Rh(s) 3.12 -1.23 0.10; Rh(s) 4.46 1.18 -0.01; Rh(s) 5.90 -1.22 0.06; Rh(s) 7.19 1.13 0.10"}}, "notes": ["Whatever has over nine atoms other than H is in a wider cell than the rest. Each energy is taken against its own cell's clean slab."], "doubts": ["Some of these results are doubtful; see the notes after them."], "notes_on_the_results": {"doubts": ["Rh(CH2CHCHCH2)(Cp)* has a ring that lies on the slab, and holds its Rh by only one carbon, so it's well on the way to splitting.", "Rh(cyclo[CCHCHCHCH])(CH2CHCHCH2)* has a ring that lies on the slab, and holds its Rh by only one carbon, so it's well on the way to splitting."]}, "run_times": ["a search for a fragment's poses with the learned potential PET-MAD (121 atoms): 1,165 s on 16 vCPUs (AMD EPYC).", "a search for a step's saddles with the learned potential PET-MAD (122 atoms): 2,868 s on 16 vCPUs (AMD EPYC).", "rev-vdW-DF2 search for a saddle and its ends in our DFT code, with the learned potential PET-MAD choosing the steps, 2 runs (122 atoms): 1,280 to 2,814 s each on 16 vCPUs (Intel Xeon).", "rev-vdW-DF2 relaxation of a slab in our DFT code (100 atoms): 59 s on 16 vCPUs (AMD EPYC).", "rev-vdW-DF2 single point on a slab in our DFT code, with a search for lower electronic states, 3 runs (100 to 122 atoms): 37 to 1,311 s each on 16 vCPUs (AMD EPYC, Intel Xeon).", "r²SCAN+rVV10 single point on a slab in our DFT code, with a search for lower electronic states, 2 runs (100 to 122 atoms): 352 to 519 s each on 16 vCPUs (AMD EPYC).", "optB88-vdW single point on a slab in our DFT code, with a search for lower electronic states, 2 runs (100 to 122 atoms): 75 to 202 s each on 16 vCPUs (AMD EPYC).", "RPBE single point on a slab in our DFT code, with a search for lower electronic states, 2 runs (100 to 122 atoms): 57 to 116 s each on 16 vCPUs (AMD EPYC, Intel Xeon).", "searches for saddles and their ends with a learned potential, and not DFT (122 atoms): 17 s on one shared H100.", "rev-vdW-DF2 force constants of an adsorbate by finite differences in our DFT code, 4 runs (122 atoms): 931 to 2,171 s each on 16 vCPUs (AMD EPYC, Intel Xeon)."]}